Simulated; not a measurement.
{"formula": "VRu", "space_group": "Pm-3m", "property": "electron–phonon coupling and superconductivity", "method": {"name": "An attempt at harmonic phonons and their coupling to the electrons by linear response in r²SCAN, without spin–orbit coupling", "program": "dft", "known_error": "In our tests, several metals that have been made had an imaginary phonon in PBEsol, and of the 48 that didn't, three had one in r²SCAN."}, "notes": ["The run wasn't on the structure given, but on the one to which it relaxes again in r²SCAN without moments.", "The remaining notes are on the crystal's structure and ground state.", "A real form can lie above another if it is made at high pressure or temperature. DFT can also misrank two forms, as r²SCAN puts rutile above anatase, and hcp Co above bcc.", "r²SCAN can give a metal moments that are too large, or that the real one lacks, and can choose the wrong order."], "values": {"electron_phonon_coupling_lambda": null, "superconducting_temperature_K": null}, "structure": {"cell": {"a": 2.996}, "sites": [["V", "1a", 0, 0, 0], ["Ru", "1b", 0.5, 0.5, 0.5]], "relaxed_in": "r²SCAN", "starting_structure": "a measured one from the Crystallography Open Database"}, "ground_state": {"method": "r²SCAN", "program": "dft", "energy_above_hull_meV_per_atom": 17, "magnetic_order": "ferromagnetic"}, "notes_on_the_results": {"notes": ["No value is given. The ground state has moments, which a run in PBEsol didn't keep, and this calculation is of the crystal without them.", "In r²SCAN it has an imaginary harmonic phonon, of 8.1i meV at q = (0.4, 0.2, 0.2) in the reciprocal axes of the cell that is given. The crystal may distort, or be held by its atoms' own motion, or the functional may be wrong. In that phonon, V has 57% of the atoms' mean square displacement and Ru 43%. Of the mean square motion between V and its nearest neighbours (Ru), 16% is along the bonds and the rest across them. There were 2 runs, in which the phonons' mesh, the k-points and the Fermi surface's mesh stood for supercells of the following widths. At 13, 38 and 101 Å, some phonons came out imaginary between the calculated wavevectors. At 15, 45 and 113 Å, a calculated phonon was imaginary, at 8.1i meV.", "The remaining notes are on the crystal's structure and ground state.", "The crystal's relaxation began in space group P4/mmm with 2 atoms in the primitive cell, and ended within 0.03 Å of the higher symmetry of space group Pm-3m.", "Another structure of this formula, one from OQMD in space group Pmma, lies 6 meV per atom below the crystal."]}, "run_times": {"this_property": ["r²SCAN single point (2 atoms, 500 k-points): 6 s on 4 vCPUs (Intel Xeon).", "r²SCAN relaxation, 2 runs (2 atoms): 12 s (3,456 k-points, 5 steps) and 17 s (8,788 k-points, 4 steps) on 4 vCPUs (Intel Xeon).", "r²SCAN DFPT electron–phonon coupling with its ground state, Boltzmann resistivity and Eliashberg equations, completed despite an imaginary phonon (2 atoms, 1,458 k-points, 54-point q-mesh, 27,648-point fine k- and q-mesh): 3.0 min on 16 vCPUs (AMD EPYC).", "r²SCAN DFPT electron–phonon coupling with its ground state, Boltzmann resistivity and Eliashberg equations, stopped early after an imaginary phonon (2 atoms, 15×15×15 k-mesh, 5×5×5 q-mesh): 65 s on 16 vCPUs (AMD EPYC).", "Together these used 67 vCPU-minutes."]}}